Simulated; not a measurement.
{"material": "amorphous Fe₇₅P₁₅C₁₀", "nominal_atomic_percent": {"C": 10.0, "Fe": 75.0, "P": 15.0}, "how_its_cells_were_made": "The learned potential PET-OMat-S 1.0 cooled 4 melts of about 100 atoms (starting temperature 2200 to 2400 K) at 62 to 65 K/ps, with its pressure corrected to DFT's, to 45% of their starting temperature, and then to 300 K in a few ps. VASP, in r²SCAN at one k-point, with collinear spin from a ferromagnetic start, then relaxed each glass's atoms and volume at 0 K. So fast a quench leaves more disorder than a real glass has, and the composition may really crystallise or unmix.", "cell": "Number 4 of 4. One cell's values scatter about the glass's.", "atoms_in_the_cell": {"C": 10, "Fe": 77, "P": 16}, "structure": {"method": "A learned potential's quench, relaxed in r²SCAN by VASP.", "cubic_cell_side_angstrom": 10.503, "positions_angstrom": {"C": [[2.82, 9.95, 5.8], [1.69, 6.78, 5.37], [8.79, 9.5, 1.64], [3.68, 3.09, 1.74], [7.46, 2.3, 6.39], [2.56, 0.91, 10.17], [9.29, 4.13, 4.74], [9.1, 5.18, 7.41], [4.17, 5.02, 4.98], [4.34, 7.38, 7.05]], "Fe": [[5.33, 7.82, 3.61], [2.9, 8.78, 7.37], [2.11, 4.6, 1.44], [1.35, 0.45, 3.07], [5.29, 8.68, 8.26], [7.77, 8.14, 8.9], [9.87, 6.77, 8.28], [6.38, 3.78, 6.97], [8.56, 7.56, 6.43], [2.28, 4.89, 4.71], [1.32, 0.01, 8.77], [0.9, 7.49, 1.27], [3.66, 9.8, 9.87], [9.39, 10.31, 3.39], [9.75, 9.65, 7.76], [8.17, 2.45, 2.41], [9.14, 3.28, 6.64], [4.73, 9.31, 5.68], [8.43, 5.15, 3.09], [4.21, 4.47, 3.09], [4.14, 3.09, 5.44], [0.91, 0.01, 5.62], [10.48, 5.57, 5.73], [0.58, 8.03, 6.41], [2.28, 8.64, 4.56], [6.14, 2.77, 9.38], [7.32, 0.22, 1.86], [7.71, 1.53, 8.07], [1.27, 1.87, 0.61], [7.27, 5.81, 8.18], [0.24, 4.19, 3.46], [3.35, 9.15, 2.31], [2.35, 2.75, 3.21], [0.78, 5.9, 9.99], [9.82, 0.52, 0.92], [3.85, 6.87, 8.99], [9.78, 8.7, 10.45], [9.75, 3.66, 0.94], [0.43, 4.4, 7.84], [4.41, 5.36, 6.91], [9.05, 7.75, 2.51], [8.6, 0.82, 5.78], [1.28, 8.16, 9.09], [8.0, 1.93, 0.04], [6.37, 10.42, 9.8], [8.07, 5.34, 5.75], [9.96, 1.96, 9.13], [5.15, 2.23, 3.5], [5.72, 2.13, 1.17], [3.34, 0.82, 7.01], [5.96, 5.31, 4.62], [4.69, 4.73, 0.69], [1.77, 2.37, 5.67], [4.96, 7.9, 0.59], [10.12, 2.23, 4.64], [8.79, 6.34, 0.28], [6.19, 7.34, 6.3], [1.54, 9.86, 0.73], [5.86, 1.16, 5.87], [7.32, 9.22, 4.64], [7.11, 9.75, 7.09], [1.22, 6.68, 3.53], [4.24, 2.85, 7.85], [3.49, 1.03, 1.66], [6.4, 6.27, 2.06], [7.26, 8.47, 0.9], [2.81, 4.7, 9.19], [7.26, 4.31, 0.58], [1.97, 2.26, 8.55], [8.91, 4.21, 9.22], [3.43, 6.68, 2.38], [3.37, 0.71, 4.41], [7.49, 3.13, 4.66], [3.62, 2.66, 10.32], [3.71, 6.91, 5.23], [5.34, 10.28, 3.43], [2.01, 6.3, 7.31]], "P": [[10.37, 5.68, 1.87], [9.48, 9.3, 5.43], [6.53, 6.56, 10.24], [2.5, 4.02, 7.02], [5.33, 0.81, 8.12], [6.42, 4.02, 2.69], [7.5, 7.01, 4.2], [0.01, 2.13, 2.46], [8.56, 10.4, 9.51], [5.27, 10.07, 1.17], [0.11, 1.52, 7.05], [0.87, 3.67, 9.93], [0.71, 8.88, 2.91], [2.79, 7.73, 0.28], [7.25, 0.94, 3.95], [5.15, 4.71, 8.91]]}}, "density": {"method": "The volume that VASP's r²SCAN gave after the learned potential's quench.", "known_error": "Against 31 measured amorphous metals it was 3% high on average, and its root-mean-square error in a change was 9%.", "g_per_cm3": 7.04}}